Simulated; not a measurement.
{"formula": "Ti3NbPd2", "space_group": "P4/mmm", "property": "orbital make-up of the electronic states", "method": {"name": "r²SCAN, with Löwdin's projections of the states", "program": "our DFT code", "known_error": "In our tests on 61 crystals, our DFT code and VASP agreed within 0.05 eV on a centre and 1 point on a share nine times in ten, but another choice of orbitals often changes a share by 10 to 60% of itself, and typically moves a centre by 0.1 eV, or by 0.3 for an early metal's d and 0.7 for a metal's p."}, "notes": ["Our DFT code projects the states on free atoms' orbitals, made orthogonal by Löwdin's method, and our own script averages over energy, so counts and shares are approximate.", "A shell's centre is the mean energy of the middle 80% of its filled states, over all its element's atoms, and its marks are the means around their 10% and 90% points. Its count includes its share of the bonds, so a formally empty shell has one too.", "Energies are from the Fermi level, and states are counted down to −12 eV, or −17 for Ti 3d and Nb 4d. A shell may have gaps between its marks, so its centre is a mean and needn't be a level. Weight in a distant band can pull a mark far out, and the centre too.", "Densities of states are of both spins, and are converged to about 5%, except beside narrow peaks and in dips. Those at the Fermi level are averaged over about 0.1 eV, so beside a steep edge they take in its tail.", "The rest of the states lies in shells that aren't named, such as most elements' outer s, or in no orbital, as between the atoms. Most metals' empty p shells aren't projected on, so their neighbours' counts and shares take in part of that weight."], "structure": {"cell": {"a": 3.228, "c": 9.299}, "sites": [["Ti", "1a", 0, 0, 0], ["Ti", "2g", 0, 0, 0.3323], ["Nb", "1d", 0.5, 0.5, 0.5], ["Pd", "2h", 0.5, 0.5, 0.1565]], "relaxed_in": "r²SCAN", "starting_structure": "a calculated one from the Alexandria database"}, "values": {"filled_shells": {"Ti 3d": {"electrons_per_atom": 2.8, "centre_eV": -1.73, "lower_mark_eV": -4.5, "upper_mark_eV": -0.2}, "Nb 4d": {"electrons_per_atom": 4.5, "centre_eV": -1.56, "lower_mark_eV": -3.3, "upper_mark_eV": -0.4}, "Pd 4d": {"electrons_per_atom": 9.2, "centre_eV": -4.06, "lower_mark_eV": -5.1, "upper_mark_eV": -2.6}}, "states_at_the_fermi_level_per_eV_per_atom": 1.16, "mean_states_per_eV_per_atom_in_ranges_from_the_fermi_level": {"−1.5 to 0 eV": 0.98, "−0.3 to 0 eV": 1.04, "0 to 0.3 eV": 1.3, "0 to 1.5 eV": 1.27}, "shares_at_the_fermi_level_percent": {"Ti 3d": 63, "Nb 4d": 13, "Pd 4d": 10, "the rest": 14}, "states_at_the_fermi_level_per_eV_per_atom_of_its_element": {"Ti 3d": 1.46, "Nb 4d": 0.94, "Pd 4d": 0.34}}, "ground_state": {"method": "r²SCAN", "program": "our DFT code", "energy_above_hull_meV_per_atom": 54, "magnetic_order": "none"}, "notes_on_the_results": {"notes": ["Within 1.5 eV of the Fermi level the density of states, per eV and atom and averaged over about 0.1 eV, is highest (1.65) at +0.50 eV. Within 1.5 eV of the Fermi level it is lowest (0.78) at −1.05 eV."]}, "run_times": {"this_property": ["Our DFT code, r²SCAN single point with density of states (6 atoms, 484 k-points, 2,800-point k-mesh for the density of states): 28 s on 4 vCPUs (AMD EPYC)."]}}